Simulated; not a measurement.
{"formula": "Ta2RhS6", "space_group": "C2/m", "property": "surface energy and work function", "of": {"face": "(2 0 -1)", "termination": "S, with 2 S at 0.51 Å beneath it as cut"}, "method": {"name": "r²SCAN+rVV10 on a slab", "program": "dft", "known_error": "In our r²SCAN tests, work functions were 0.2 eV too low on average and up to 0.7 (37 faces of 16 crystals), and five elements' mean surface energies within 21% of measurement; compounds' are untested."}, "notes": ["The surface stress is rough: in our test on one face of a metal, it went from 0.8 to 1.9 N/m with the mesh and the thickness.", "Layers, chains or molecules can stay where the learned potential left them, with forces under the limit, so the outer atoms' moves are unsure.", "The cut breaks no bond between nearest neighbours.", "The slab is bare and stoichiometric. A learned potential (PET-OMat) chose its cut and starting positions, from which r²SCAN+rVV10 relaxed it. A reconstruction may have been missed, and no other thickness was tried.", "The values leave out spin–orbit coupling."], "structure": {"cell": {"a": 12.036, "b": 3.21, "c": 9.996, "beta": 116.43}, "sites": [["Rh", "2a", 0, 0, 0], ["Ta", "4i", 0.3167, 0, 0.7078], ["S", "4i", 0.0103, 0, 0.2372], ["S", "4i", 0.2147, 0, 0.125], ["S", "4i", 0.3397, 0, 0.4603]], "relaxed_in": "r²SCAN+rVV10", "starting_structure": "a calculated one from the Alexandria database", "slab": {"atoms": 27, "thickness_A": 17.8, "surface_cell": {"a": 3.21, "b": 9.23, "gamma": 80.0}}}, "values": {"surface_energy_J_per_m2": 0.2, "cleavage_energy_meV_per_A2": 24.6, "work_function_eV": 6.15, "tensile_surface_stress_averaged_over_directions_N_per_m": 0.1, "outer_atoms_move_out_from_slab_middle_A": {"S": 0.02}}, "ground_state": {"method": "r²SCAN+rVV10", "program": "dft", "energy_above_hull_meV_per_atom": 63, "magnetic_order": "none"}, "run_times": {"this_property": ["The learned potential PET-OMat, first guess at the structure, which DFT may not use (9 atoms): 9 s on 4 vCPUs (AMD EPYC).", "The learned potential PET-OMat, screening and relaxations of candidate slabs, 2 runs (at most 112 atoms): 82 s (1 face) and 2.1 min (15 faces) on 16 vCPUs (Intel Xeon).", "r²SCAN+rVV10 relaxation in a fixed cell, 2 runs (cell with vacuum): 52 s (27 atoms, 48 k-points, 4 steps) and 90 s (36 atoms, 24 k-points, 5 steps) on 16 vCPUs (Intel Xeon).", "r²SCAN+rVV10 single point, 4 runs: from 23 s (9 atoms, 1,122 k-points) to 93 s (36 atoms, 51 k-points, cell with vacuum) on 16 vCPUs (Intel Xeon), summing to 3.7 min.", "Together these used 2.6 vCPU-hours.", "These runs were for 2 cuts of its faces together."]}}